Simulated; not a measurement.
{"formula": "LaNi5", "space_group": "P6/mmm", "property": "relaxed structure and ground state", "method": {"name": "r²SCANh", "program": "dft", "in_general": "The crystal is relaxed with density functional theory in a plane-wave PAW code, using r²SCANh, a hybrid of r²SCAN with a tenth of exact exchange, with spin. DFT starts from a learned potential's guess (PET-MAD or PET-OMat) where that lies near the starting structure, and from the starting structure too where the guess goes far. A few collinear magnetic orders are tried wherever a moment survives, and the relaxation keeps the starting symmetry unless such an order lowers it. All this is at 0 K, for perfectly ordered crystals, without zero-point energy, spin–orbit coupling, a Hubbard U or long-range dispersion forces. Here r²SCAN relaxes each crystal first and searches its magnetic orders. r²SCANh then relaxes it again on a coarser k-mesh, and its energy is corrected to the usual mesh by the change that r²SCAN shows between the two. That leaves an error of about 2 meV per atom in an insulator, and up to 20 in a metal. Where both functionals give a crystal no moments and a gap of over 0.15 eV, and r²SCAN shows that the coarser mesh displaces its structure, that is corrected in the same way.", "caveats": ["Elemental Ni's magnetic order and energy are in doubt, since its d orbitals have several states. In our tests in HSE06, a ferromagnet of lower symmetry lay 0.05 eV per atom below the cubic one that was compared.", "In a magnetic alloy or element, r²SCANh has several states of the d orbitals, and one of lower symmetry may lie below this one. In our tests in HSE06 one did in four of eight such metals, by 0.04 to 0.21 eV per atom."]}, "notes": ["In a magnetic alloy or element, r²SCANh has several states of the d orbitals, and one of lower symmetry may lie below this one. In our tests in HSE06 one did in four of eight such metals, by 0.04 to 0.21 eV per atom.", "r²SCANh began from r²SCAN's result, and ran on a coarser k-mesh. Its energy is corrected to the usual mesh by the change that r²SCAN shows between the two, which in a metal leaves it uncertain by 5 to 20 meV per atom.", "Elemental Ni's magnetic order and energy are in doubt, since its d orbitals have several states. In our tests in HSE06, a ferromagnet of lower symmetry lay 0.05 eV per atom below the cubic one that was compared."], "values": {"volume_Å3_per_atom": 14.0, "density_g_per_cm3": 8.54, "formation_energy_eV_per_atom": -0.23, "band_gap_eV": 0.0, "magnetic_order": "ferromagnetic", "net_spin_moment_μB_per_formula_unit": 2.19, "largest_atomic_spin_moment_μB": 0.66}, "structure": {"cell": {"a": 4.968, "c": 3.931}, "sites": [["La", "1a", 0, 0, 0], ["Ni", "2c", "1/3", "2/3", 0], ["Ni", "3g", 0.5, 0, 0.5]], "relaxed_in": "r²SCANh", "starting_structure": "a measured one from the Crystallography Open Database", "before_relaxation": {"space_group": "P6/mmm", "cell": {"a": 5.013, "c": 3.987}, "sites": [["La", "1a", 0, 0, 0], ["Ni", "2c", "1/3", "2/3", 0], ["Ni", "3g", 0.5, 0, 0.5]]}}, "measured": ["Measured at an unlisted temperature: a = 5.013 Å and c = 3.987 Å (Kisi et al., Journal of Alloys and Compounds, 1992; COD 1000025). The relaxed volume is 3.2% smaller."], "notes_on_the_results": {"notes": ["Relaxed LaNi₅: space group P6/mmm, 6 atoms in the primitive cell, 14.00 Å³ per atom, 8.54 g/cm³", "Neighbours: La has 18 Ni (6 at 2.87 and 12 at 3.17 Å) and 2 La at 3.93 Å. Ni1 has 9 Ni (6 at 2.43 and 3 at 2.87 Å) and 3 La at 2.87 Å. Ni2 has 8 Ni (4 at 2.43 and 4 at 2.48 Å) and 4 La at 3.17 Å [icosahedron].", "Formation energy: −0.230 eV per atom, from double hcp La (space group P6_3/mmc) and ferromagnetic fcc Ni (space group Fm-3m).", "Magnetism: ferromagnetic, with a net moment of 2.19 μB per formula unit (μ₀M = 0.304 T). The moments within atomic spheres, whose radii are about 0.4 of each atom's shortest bond and so grow with it, are La −0.13; Ni1 0.53; Ni2 0.66 and 0.58 μB. r²SCAN puts a state with other moments lower, but this is the lowest that r²SCANh reached. In r²SCAN itself, the best order with opposed spins lies 25 meV per Ni above parallel spins.", "r²SCAN had relaxed the crystal to 13.99 Å³ per atom.", "Band gap (r²SCANh): none, so it is a metal."]}, "run_times": {"this_calculation": ["r²SCAN single point, 16 runs: from 4 s (6 atoms, 150 k-points, spin-polarised) to 51 s (12 atoms, 216 k-points, spin-polarised, light settings) on 4 vCPUs, summing to 4.9 min.", "r²SCAN single point, 3 runs (12 atoms, spin-polarised): from 16 s (504 k-points) to 25 s (240 k-points, light settings) on 16 vCPUs, summing to 58 s.", "r²SCAN relaxation (6 atoms, 640 k-points, spin-polarised, 4 steps): 18 s on 4 vCPUs (Intel Xeon 6975P-C).", "r²SCAN single point, 4 runs (6 atoms, 441 k-points, spin-polarised, light settings): 22 to 56 s each on 4 vCPUs (AMD EPYC), summing to 2.3 min.", "r²SCAN single point, 2 runs (12 atoms, spin-polarised): 14 s (245 k-points, light settings) and 39 s (504 k-points) on 16 vCPUs.", "r²SCAN relaxation (12 atoms, 504 k-points, spin-polarised, 5 steps): 7.2 min on 16 vCPUs (Intel Xeon).", "r²SCANh single point, 2 runs (6 atoms, 252 k-points, spin-polarised): 1.9 to 2.5 min each on 16 vCPUs (Intel Xeon).", "r²SCANh single point, 2 runs (12 atoms, 126 k-points, spin-polarised): 14 to 18 min each on 32 vCPUs (AMD EPYC).", "r²SCANh relaxation (6 atoms, 252 k-points, spin-polarised, 4 steps): 7.6 min on 16 vCPUs (Intel Xeon).", "r²SCANh relaxation, 2 runs (12 atoms, 126 k-points, spin-polarised, 4 steps): 17 min each on 32 vCPUs (AMD EPYC).", "Together these used 41 vCPU-hours."]}}